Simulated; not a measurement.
{"formula": "La3YMg2", "space_group": "P2/m", "property": "altermagnetism and spin splitting", "method": {"name": "r²SCAN", "program": "dft", "known_error": "Its classing of a given order agreed with a second analysis for all 137 antiferromagnets in our tests, so it is as sure as the calculated order and structure."}, "notes": ["These values belong to the calculated collinear order, which may well not be the real one, and another order would have others."], "caution": "The crystal's structure or ground state is in some doubt; see the notes after the results.", "values": {"is_altermagnet": false, "largest_spin_moment_within_a_sphere_μB": 0.22}, "structure": {"cell": {"a": 7.973, "b": 3.893, "c": 13.449, "beta": 107.02}, "sites": [["La", "2m", 0.0826, 0, 0.176], ["La", "2m", 0.2623, 0, 0.5094], ["La", "2m", 0.397, 0, 0.8036], ["Y", "2n", 0.2744, 0.5, 0.003], ["Mg", "2n", 0.0546, 0.5, 0.6513], ["Mg", "2n", 0.3973, 0.5, 0.3381]], "relaxed_in": "r²SCAN", "starting_structure": "a calculated one from the Alexandria database"}, "ground_state": {"method": "r²SCAN", "program": "dft", "energy_above_hull_meV_per_atom": 30, "magnetic_order": "antiferromagnetic"}, "notes_on_the_results": {"notes": ["In the calculated order, spins are parallel out to 3.67 Å, and opposed in half of the La1–Y pairs at 3.69 Å and in none of the La1–La1 pairs at 3.89 Å. An element's sites are numbered as they come in the structure. The real crystal's pattern can be another.", "It isn't an altermagnet, since a translation takes one spin's atoms to the other's, which makes the two spins' bands the same at every k-point. None of the orders that were searched is one.", "The remaining notes are on the crystal's structure and ground state.", "The crystal's relaxation began in space group P4/mmm with 6 atoms in the primitive cell, and didn't keep that symmetry.", "DFT often gives a metal weak moments that the real one lacks, so this one's may not be real."]}}